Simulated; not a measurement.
{"formula": "CaHCl", "space_group": "P4/nmm", "property": "band gap", "method": {"name": "HSE06, without phonons or spin–orbit coupling, but for the values that name the coupling", "program": "dft", "known_error": "In our tests on ten ionic halides to which it gave 4 to 6 eV, HSE06 was 1.1 to 2.6 eV narrower than the measured band gap."}, "structure": {"origin_choice": 2, "cell": {"a": 3.806, "c": 6.914}, "sites": [["Ca", "2c", 0.25, 0.25, 0.1914], ["H", "2a", 0.75, 0.25, 0], ["Cl", "2c", 0.25, 0.25, 0.6532]], "relaxed_in": "r²SCAN", "starting_structure": "a calculated one from the Materials Project"}, "values": {"band_gap_eV": 4.97, "gap_type": "direct", "valence_top_at": "Z", "conduction_bottom_at": "Z", "least_direct_gap_eV": 4.97, "band_gap_with_spin_orbit_eV": 4.97}, "ground_state": {"method": "r²SCAN", "program": "dft", "energy_above_hull_meV_per_atom": 0, "band_gap_eV": 4.25, "magnetic_order": "none"}, "notes_on_the_results": {"notes": ["Spin–orbit coupling doesn't change the gap in r²SCAN on this structure, and so is taken not to change HSE06's."]}, "run_times": {"this_property": ["HSE06 single point with band energies (6 atoms, 75 k-points, bands at 2 k-points): 8 s on 16 vCPUs (AMD EPYC).", "r²SCAN+SOC single point with band energies (6 atoms, 100 k-points, with a search for the band edges over many further k-points): 4 s on 16 vCPUs (AMD EPYC).", "Together these used 3.2 vCPU-minutes.", "Of these, the runs added for a study of the band edges with spin–orbit coupling (methods run: r²SCAN+SOC) used 64 vCPU-seconds.", "A calculation may also rest on runs that weren't added for it."]}}